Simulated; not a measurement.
{"formula": "LaFeTeO6", "space_group": "P-31c", "property": "Bader charges", "method": {"name": "r²SCAN+U (U = 2.5 eV on Fe), with Bader's analysis of the density", "program": "our DFT code", "known_error": "In our tests on over 100 crystals, our DFT code's and VASP's mean charges of an element differed by 0.01 e in the median, and by about 0.3 e at most, in perchlorates, where our DFT code's match a calculation with all the electrons."}, "notes": ["A Bader charge is not an oxidation state: in a salt it's usually smaller, and in an alloy it also counts how the atoms share the space.", "Our own script averages the atoms' charges, and gives any maximum of the density on a bond between two like atoms of a non-metal or metalloid to those atoms.", "The values leave out spin–orbit coupling.", "The remaining notes are on the crystal's structure and ground state.", "In our tests on oxides, the gap in r²SCAN with a U missed measured ones by 0.5 eV on average, and was about as often too wide as too narrow.", "r²SCAN+U can choose the wrong magnetic order, or give one to a crystal that really has none."], "structure": {"cell": {"a": 5.22, "c": 10.386}, "sites": [["La", "2b", 0, 0, 0], ["Fe", "2c", "1/3", "2/3", 0.25], ["Te", "2d", "2/3", "1/3", 0.25], ["O", "12i", 0.0144, 0.379, 0.645]], "relaxed_in": "r²SCAN+U (U = 2.5 eV on Fe)", "starting_structure": "a calculated one from the Materials Project"}, "values": {"mean_charges_e": {"La": 2.32, "Fe": 1.94, "Te": 3.44, "O": -1.28}, "mean_basin_volumes_Å3": {"La": 19.3, "Fe": 7.6, "Te": 8.4, "O": 14.5}}, "ground_state": {"method": "r²SCAN+U", "program": "our DFT code", "energy_above_hull_meV_per_atom": 0, "magnetic_order": "antiferromagnetic"}, "run_times": {"this_property": ["Our DFT code, r²SCAN+U single point with Bader charges (36 atoms, 96 k-points, spin-polarised): 65 s on 16 vCPUs (AMD EPYC)."]}}